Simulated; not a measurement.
{"formula": "Na6WP4", "space_group": "P6_3mc", "property": "electric field gradients and quadrupole couplings", "method": {"name": "r²SCAN", "program": "dft", "known_error": "In our tests on 74 crystals, 83 quadrupole couplings of various elements lay typically 10% from the measured ones, and within 25% four times in five, though small ones can be far off."}, "notes": ["The gradients are for atoms at rest. Vzz is the tensor's principal value of largest size. A coupling is the size of eQVzz/h, for the isotope's tabulated quadrupole moment Q (Stone, IAEA, INDC(NDS)-0833, 2021). A site's number counts its element's sites in the structure's order.", "Spin–orbit coupling is left out, which can move the gradients at and beside W. In our tests it moved some heavy elements' by next to nothing, and Bi's in Bi₂Se₃ by over half.", "We haven't compared a gradient at W with measurement, so the known error doesn't cover it.", "The remaining notes are on the crystal's structure and ground state.", "The gap in r²SCAN is typically 20 to 30% too narrow, by our tests."], "values": {"sites": {"Na1": {"Vzz_1e21_V_per_m2": 0.57, "asymmetry": 0.79, "Vzz_axis": "at 83° to its shortest bond (to P)", "isotope": "23Na", "quadrupole_coupling_size_MHz": 1.44, "highest_NQR_line_MHz": 0.792}, "Na2": {"Vzz_1e21_V_per_m2": -0.64, "asymmetry": 0.22, "Vzz_axis": "at 42° to its shortest bond (to P)", "isotope": "23Na", "quadrupole_coupling_size_MHz": 1.61, "highest_NQR_line_MHz": 0.814}, "W": {"Vzz_1e21_V_per_m2": 0.98, "asymmetry": 0.0}, "P1": {"Vzz_1e21_V_per_m2": -2.69, "asymmetry": 0.0}, "P2": {"Vzz_1e21_V_per_m2": -2.13, "asymmetry": 0.05}}}, "structure": {"cell": {"a": 9.117, "c": 7.142}, "sites": [["Na", "6c", 0.1477, 0.8523, 0], ["Na", "6c", 0.4676, 0.5324, 0.3228], ["W", "2b", "1/3", "2/3", 0.7107], ["P", "2b", "1/3", "2/3", 0.0329], ["P", "6c", 0.1946, 0.8054, 0.6083]], "relaxed_in": "r²SCAN", "starting_structure": "a calculated one from the Materials Project"}, "ground_state": {"method": "r²SCAN", "program": "dft", "energy_above_hull_meV_per_atom": 0, "magnetic_order": "none"}, "run_times": {"this_property": ["r²SCAN single point with electric field gradients (22 atoms, 96 k-points): 27 s on 4 vCPUs (AMD EPYC)."]}}